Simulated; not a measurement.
{"formula": "Os2Si3", "space_group": "Pbcn", "property": "point defect", "of": {"defect": "Sb on Si's site", "site": ["Si", "8d", 0.1324, 0.3965, 0.397]}, "method": {"name": "r²SCAN supercell at one k-point, searched from several starting structures in PBEsol, corrected for its size, and set against HSE06's band edges", "program": "VASP 6.6.1, with our DFT code for the band edges and the permittivity, and pydefect 0.10.1 for the correction"}, "notes": ["Only the nearest neighbours are listed, so longer bonds may be left out.", "The remaining notes are on the crystal's structure and ground state.", "In an intermetallic compound, boride, carbide or silicide of a transition metal, the gap in r²SCAN can be too wide as well as too narrow."], "caution": "Some of these results are doubtful; see the notes after them.", "structure": {"cell": {"a": 11.188, "b": 8.963, "c": 5.591}, "sites": [["Os", "4c", 0, 0.0374, 0.25], ["Os", "4c", 0, 0.577, 0.25], ["Os", "8d", 0.2449, 0.1871, 0.2377], ["Si", "8d", 0.0742, 0.2048, 0.9427], ["Si", "8d", 0.1324, 0.3965, 0.397], ["Si", "8d", 0.1804, 0.0636, 0.5895]], "relaxed_in": "r²SCAN", "starting_structure": "a calculated one from the Materials Project"}, "values": {"host_band_gap_eV": 1.42, "stable_charges": [1, 0], "transition_levels": [{"charges": "+1/0", "above_valence_band_eV": 1.42, "below_conduction_band_eV": 0.0, "kind": "shallow donor"}], "formation_energy_with_fermi_level_at_valence_band_top_eV": {"+1": 0.4, "0": 1.82}, "formation_energy_with_fermi_level_in_mid_gap_eV": 1.11, "growth_for_these_energies": {"favours_the_defect": "most", "chemical_potentials_from_elements_at_0_K_eV": {"Sb": -0.09, "Si": -0.74}, "in_equilibrium_with": ["solid OsSi from the Materials Project", "solid OsSb₂ from the Materials Project"]}}, "ground_state": {"method": "r²SCAN", "program": "our DFT code", "energy_above_hull_meV_per_atom": 0, "magnetic_order": "none"}, "notes_on_the_results": {"notes": ["Charges from +1 to −1 were calculated, in a supercell of 80 atoms whose images lie 10.6 Å apart. There, at one mean-value k-point, away from Γ, VASP relaxed 13 defect structures with PBEsol, and then, with r²SCAN, the best at each charge that the defect held. A relaxation stops, often at its first step in the second functional, once it is predicted to gain under 4 meV more in the first or 8 meV in the second, and that gain is counted. One that runs out of steps may have up to 50 meV left. The size correction (after Kumagai and Oba) uses a static permittivity of 43 to 65 by axis. Of three sites it is on the one that is lowest at a charge of +1, by 0.22 and 0.38 eV in PBEsol. Its other charges were started only there, and on another site its levels may differ.", "Aligned by the mean electrostatic potential, HSE06's valence-band top lies 0.29 eV below r²SCAN's, and its conduction-band bottom 0.16 eV above r²SCAN's, whose gap is 0.97 eV with the supercell's settings. These values leave out spin–orbit coupling, which narrows the ground state's gap by 0.09 eV. Unless it is said below, a deep level stays put while those edges move, so its depth changes by that edge's shift.", "The level (+1/0) is shallow: no deeper state of its electron was found by a search that began in PBEsol, and a hydrogen-like model with a calculated band mass of 0.38 free-electron masses binds it by under 0.01 eV.", "At a charge of +1, it has 4 Os at 2.45 to 2.60 Å and 2 Si at 2.82 to 2.89 Å, where Si had 4 Os at 2.34 to 2.48 Å and 2 Si at 2.73 to 2.79 Å.", "This method can miss carriers that trap themselves on low-spin Co in its oxides, so it may miss one on Os here, and a shallow level may in truth be deep. At a charge of −1 the extra electrons spread widely from each of the search's usual starting structures that settled in PBEsol, whose conduction band lies too low. So four distorted starting structures were relaxed again at a k-point where that band lies 0.27 eV higher. The lowest structure that kept those electrons localised was relaxed in r²SCAN at the usual k-point, and kept them there too.", "With the Fermi level at the valence-band top, the formation energy is 3.27 eV at a charge of −1. By these runs that charge is never stable, and in a larger cell the defect may not keep it.", "The remaining notes are on the crystal's structure and ground state.", "Learned potentials relaxed some other structures of this formula and put them higher, and DFT didn't calculate them, so one may still be lower."], "on_the_method": {"known_error": "Twenty donors' levels were 0.15 eV from measured ones on average, but the seven deeper than 0.1 eV were 0.4 off and the worst 1.4; formation energies were 0.5 eV off for Schottky and Frenkel pairs, nearly all in halides, and a like calculation of neutral oxygen vacancies was 0.8 eV off."}}, "run_times": {"this_property": ["Our DFT code, r²SCAN single point (40 atoms, 16 k-points): 29 s on 4 vCPUs (Intel Xeon).", "Our DFT code, HSE06 single point with band energies (40 atoms, 45 k-points, bands at 2 k-points): 3.7 min on 32 vCPUs (AMD EPYC).", "Our DFT code, r²SCAN single point with band energies (40 atoms, 32 k-points, bands at 4 k-points): 13 s on 16 vCPUs (Intel Xeon).", "Our DFT code, r²SCAN DFPT Γ-point phonons, permittivity and Born charges with their ground state (40 atoms, 54 k-points, 200-point k-mesh for the density and further k-points of its own for the field's response): 5.1 min on 16 vCPUs (AMD EPYC).", "pydefect, finite-size charge corrections, 13 runs: 2 to 3 s each on 4 vCPUs, summing to 28 s.", "Its runs, timed or not, include those on the perfect crystal, and any on an element, but not those behind its hull of competing phases."]}}